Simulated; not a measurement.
{"formula": "NiSeO4", "space_group": "Pmn2_1", "property": "effective masses", "method": {"name": "r²SCAN+U without spin–orbit coupling or phonons, as the bare bands' conductivity masses, averaged over each edge's carriers at 300 K", "program": "The DFT code and BoltzTraP2 26.3.1"}, "notes": ["A carrier's mass is the harmonic mean over directions.", "The distance to the next band is the least at one k-point, among the states within 0.1 eV of the edge.", "The moments are held in their order, which a real crystal may have lost at 300 K. Another order, even of nearly the same energy, can halve or double a heavy mass.", "These masses can depend strongly on the U, and with the same U two codes differed by a quarter in one of our tests. Real carriers in such a crystal may hop as small polarons, which are left out.", "The remaining notes are on the crystal's structure and ground state.", "In our tests on oxides of divalent Mn or Ni, the gap in r²SCAN with a U was mostly too narrow, by up to 1.8 eV.", "r²SCAN+U can choose the wrong magnetic order, or give one to a crystal that really has none."], "caution": "Some of these results are doubtful; see the notes after them.", "values": {"electron_mass_mₑ": 0.51, "electron_masses_by_direction_mₑ": {"along c": 0.46, "along b": 0.46, "along a": 0.63}, "electron_density_of_states_mass_mₑ": 0.49, "effective_density_of_conduction_states_at_300_K_per_cm3": 8.6e+18, "distance_to_the_next_conduction_band_of_its_spin_eV": 0.3, "hole_mass_mₑ": 5.5, "hole_masses_by_direction_mₑ": {"along a": 3.0, "along c": 8.6, "along b": 11}, "hole_density_of_states_mass_mₑ": 4.8, "effective_density_of_valence_states_at_300_K_per_cm3": 2.7e+20, "distance_to_the_next_valence_band_of_its_spin_eV": 0.07}, "structure": {"cell": {"a": 5.84, "b": 4.914, "c": 4.773}, "sites": [["Ni", "2a", 0, 0.0447, 0], ["Se", "2a", 0, 0.6516, 0.4249], ["O", "2a", 0, 0.3392, 0.319], ["O", "2a", 0, 0.685, 0.7644], ["O", "4b", 0.2183, 0.8251, 0.2802]], "relaxed_in": "r²SCAN+U (U = 2.4 eV on Ni)", "starting_structure": "a calculated one from the Alexandria database"}, "ground_state": {"method": "r²SCAN+U", "program": "dft", "energy_above_hull_meV_per_atom": 56, "magnetic_order": "antiferromagnetic"}, "notes_on_the_results": {"notes": ["The magnetic cell is twice as large as the crystal's primitive cell. That folds the bands, so the next band can be the same one, brought from another wavevector.", "The remaining notes are on the crystal's structure and ground state.", "The crystal lies 56 meV per atom above another structure of this formula, a measured one (COD 1537319) in space group Cmcm."], "on_the_method": {"known_error": "We have no test on magnets or on bands as narrow as its holes', whose masses depend strongly on the functional and the U, and whose real carriers often hop as small polarons."}}, "run_times": {"this_property": ["r²SCAN+U single point with band energies, 6 runs (24 atoms, 128 k-points, spin-polarised): from 46 s (bands at 29 k-points) to 3.2 min (bands at 320 k-points) on 16 vCPUs, summing to 8.2 min.", "BoltzTraP2, band interpolation and Boltzmann transport (24 atoms, 18 bands, 310 irreducible k-points): 15 s on 4 vCPUs (Intel Xeon).", "Together these used 2.2 vCPU-hours."]}}